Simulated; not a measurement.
{"formula": "Ba3SiF", "space_group": "C2/m", "property": "relaxed structure and formation energy", "method": {"name": "r²SCAN+rVV10", "program": "dft"}, "notes": ["A learned potential took the relaxation's first steps, and DFT finished it. No distortion of lower symmetry was looked for, except any that an order of spins or orbitals brings, so the crystal may be unstable against one.", "The hull is built from a list of measured and predicted phases of these elements, in the same method. Most of those were relaxed by a learned potential and then loosely by DFT, which in a few left the potential's cell as it was.", "The states at the Fermi level are averaged over about 0.1 eV.", "A label such as Ba1 counts that element's sites, in the structure's order.", "The formation energy is relative to bcc Ba, diamond Si and F₂ molecules.", "Our list of phases has no other structure of this formula, so none was compared.", "r²SCAN+rVV10 can give a metal moments that are too large, or that the real one lacks, and can choose the wrong order."], "caution": "Some of these results are doubtful; see the notes after them.", "values": {"formation_energy_eV_per_atom": -1.453, "energy_above_hull_meV_per_atom": 96, "cohesive_energy_eV_per_atom": 3.93, "band_gap_eV": 0.0, "states_at_fermi_level_per_eV_per_atom": 0.32, "unenhanced_sommerfeld_coefficient_mJ_per_K2_per_mol_of_atoms": 0.75, "density_g_per_cm3": 4.18, "volume_Å3_per_atom": 36.5, "magnetic_order": "ferromagnetic", "kind_of_order_is_decided_in_this_method": false, "net_moment_μB_per_formula_unit": 0.93, "dimensions_of_bonding": 3, "is_polar": false, "nearest_neighbours_Å": {"Ba–F": 2.64, "Si–Si": 2.64, "Ba–Si": 3.31}, "neighbours": {"Ba1": "3 F (1 at 2.64 and 2 at 2.67 Å), 1 Si at 3.69 Å and 7 Ba at 4.17 to 4.29 Å", "Ba2": "3 Si (2 at 3.42 and 1 at 3.66 Å) and 8 Ba at 3.99 to 4.25 Å", "Ba3": "1 F at 2.68 Å, 4 Si (2 at 3.31 and 2 at 3.38 Å) and 8 Ba at 3.74 to 4.29 Å", "Si": "1 Si at 2.64 Å and 8 Ba at 3.31 to 3.69 Å", "F": "4 Ba (1 at 2.64, 2 at 2.67 and 1 at 2.68 Å)"}, "lowest_mixture_of_other_formulas": [{"formula": "Ba2Si", "space_group": "Pnma", "share_of_atoms": 0.6, "formation_energy_eV_per_atom": -0.471, "structure_is_from": "the Materials Project"}, {"formula": "BaF2", "space_group": "Fm-3m", "share_of_atoms": 0.3, "formation_energy_eV_per_atom": -4.222, "structure_is_from": "the Materials Project"}, {"formula": "Ba", "share_of_atoms": 0.1}], "energy_above_that_mixture_meV_per_atom": 96}, "structure": {"cell": {"a": 14.701, "b": 4.885, "c": 12.144, "beta": 123.17}, "sites": [["Ba", "4i", 0.1116, 0, 0.4275], ["Ba", "4i", 0.3444, 0, 0.1583], ["Ba", "4i", 0.3676, 0, 0.8363], ["Si", "4i", 0.0485, 0, 0.9351], ["F", "4i", 0.325, 0, 0.5921]], "relaxed_in": "r²SCAN+rVV10", "before_relaxation": {"source": "a calculated one from the Alexandria database", "space_group": "C2/m", "cell": {"a": 16.66, "b": 4.75, "c": 11.84, "beta": 120.87}, "sites": [["Ba", "4i", 0.1241, 0, 0.4418], ["Ba", "4i", 0.3699, 0, 0.1707], ["Ba", "4i", 0.3697, 0, 0.8488], ["Si", "4i", 0.0303, 0, 0.9218], ["F", "4i", 0.3138, 0, 0.5856]]}}, "notes_on_the_results": {"notes": ["Through its 3 F, Ba1 shares edges with 2 Ba, and corners with 5 Ba (Ba–F–Ba 103 to 132°). Through its 1 F, Ba3 shares corners with 3 Ba (Ba–F–Ba 103 to 107°). That count leaves out Si.", "The crystal's strongest bonds, judged by their lengths, formed layers before its relaxation, and now form a three-dimensional network. A bond that joins them, Ba–Si, has shortened from 4.86 to 3.66 Å.", "The magnetic order is undecided, since a rougher run with opposed spins, which are slight within the atomic spheres, ended near or below parallel spins and wasn't followed up."], "on_the_method": {"known_error": "On compounds with a large volume per atom in our tests, it missed measured formation enthalpies by 0.06 eV per atom and volumes by 1.7% on average. Its competing phases and elements may have used any of our builds. Put on one zero, their energies agreed within 0.13 meV per atom in nine of ten, but about one magnetic run in fifty ended in another state."}}, "run_times": {"relaxation_and_ground_state": ["The learned potential PET-MAD, first guess at the structure, which DFT may not use (10 atoms): 13 s on 4 vCPUs (AMD EPYC).", "r²SCAN+rVV10 single point (10 atoms, 24 k-points, spin-polarised): 29 s on 4 vCPUs (Intel Xeon).", "r²SCAN+rVV10 single point, 12 runs (light settings): from 6 s (10 atoms, 108 k-points) to 29 s (20 atoms, 60 k-points, spin-polarised) on 16 vCPUs, summing to 2.8 min.", "r²SCAN+rVV10 relaxation, 5 runs (10 atoms): from 10 s (108 k-points, spin-polarised, 2 steps) to 54 s (108 k-points, spin-polarised, 13 steps) on 16 vCPUs, summing to 1.9 min.", "r²SCAN+rVV10 single point with band energies (10 atoms, 240 k-points, bands at 218 k-points, spin-polarised): 22 s on 16 vCPUs (AMD EPYC).", "Together these used 84 vCPU-minutes."]}}